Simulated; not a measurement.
{"formula": "K2RuBr6", "space_group": "C2/m", "property": "effective masses", "method": {"name": "r²SCAN+rVV10 without spin–orbit coupling or phonons, as the bare bands' conductivity masses, averaged over each edge's carriers at 300 K", "program": "The DFT code and BoltzTraP2 26.3.1", "known_error": "We have no test on magnets or on bands as narrow as its electrons' and holes', whose masses depend strongly on the functional, and whose real carriers often hop as small polarons."}, "notes": ["A carrier's mass is the harmonic mean over directions.", "The distance to the next band is the least at one k-point, among the states within 0.1 eV of the edge.", "The moments are held in their order, which a real crystal may have lost at 300 K. Another order, even of nearly the same energy, can halve or double a heavy mass.", "Values are capped at 50 mₑ. A heavier mass is only rough, and the interpolation's noise can make it far too light.", "The remaining notes are on the crystal's structure and ground state.", "Without a U, the gap in r²SCAN+rVV10 of a compound with moments on an open d shell can be several times too narrow.", "r²SCAN+rVV10 can choose the wrong magnetic order, or give one to a crystal that really has none."], "caution": "Some of these results are doubtful; see the notes after them.", "structure": {"cell": {"a": 12.244, "b": 7.354, "c": 12.055, "beta": 102.76}, "sites": [["K", "4i", 0.1166, 0, 0.3687], ["K", "4i", 0.3812, 0, 0.1291], ["Ru", "4i", 0.2511, 0, 0.7488], ["Br", "4i", 0.0997, 0, 0.8539], ["Br", "4i", 0.4031, 0, 0.6455], ["Br", "8j", 0.1479, 0.2605, 0.1195], ["Br", "8j", 0.1495, 0.2393, 0.6181]], "relaxed_in": "r²SCAN+rVV10", "starting_structure": "a calculated one from the Materials Cloud three-dimensional crystals database, as copied in the data set Massive Atomic Diversity"}, "values": {"electron_mass_mₑ": 9.2, "electron_masses_by_direction_mₑ": {"at 15° from c": 6.8, "along b": 11, "at 15° from the normal to the bc plane": 12}, "electron_density_of_states_mass_mₑ": 7.8, "effective_density_of_conduction_states_at_300_K_per_cm3": 5.5e+20, "distance_to_the_next_conduction_band_of_its_spin_eV": 0.0, "hole_mass_mₑ": 5.5, "hole_masses_by_direction_mₑ": {"along b": 1.8, "at 19° from [101]": "over 50", "at 18° from [10−1]": "over 50"}, "hole_density_of_states_mass_mₑ": 6.7, "effective_density_of_valence_states_at_300_K_per_cm3": 4.4e+20, "distance_to_the_next_valence_band_of_its_spin_eV": 0.08}, "ground_state": {"method": "r²SCAN+rVV10", "program": "dft", "energy_above_hull_meV_per_atom": 0, "magnetic_order": "antiferromagnetic"}, "notes_on_the_results": {"notes": ["Holes: 1.84 mₑ along b, 340 at 19° from [101] and 4800 at 18° from [10−1], with a harmonic mean of 5.48. Their density-of-states mass, with all bands and valleys, is 6.71 mₑ. At the edge's own wavevector, the next band of its spin lies 0.10 eV lower. Among the states within 0.1 eV of the edge, that vertical distance falls to about 0.08 eV.", "The gap of these bands, 0.37 eV, is well under HSE06's, 1.67, so their edges may be other states than the real ones, or have other shapes.", "The magnetic cell is twice as large as the crystal's primitive cell. That folds the bands, so the next band can be the same one, brought from another wavevector.", "The remaining notes are on the crystal's structure and ground state.", "The crystal's relaxation began in space group Fm-3m with 9 atoms in the primitive cell, and didn't keep that symmetry.", "The ground state leaves out spin–orbit coupling, which is strong on Ru, and can change or remove the moments, and with them the order and any gap."]}, "run_times": {"this_property": ["r²SCAN+rVV10 single point with band energies, 7 runs (36 atoms, 64 k-points, spin-polarised): from 76 s (bands at 1 k-point) to 7.1 min (bands at 160 k-points) on 16 vCPUs, summing to 29 min.", "BoltzTraP2, band interpolation and Boltzmann transport (36 atoms, 12 bands, 144 irreducible k-points): 2 s on 4 vCPUs (Intel Xeon).", "Together these used 7.6 vCPU-hours."]}}